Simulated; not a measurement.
{"formula": "RbAgYBr5", "space_group": "C2/c", "property": "relaxed structure and formation energy", "method": {"name": "r²SCAN+rVV10", "program": "dft"}, "notes": ["The hull is built from a list of measured and predicted phases of these elements, in the same method. Most of those were relaxed by a learned potential and then loosely by DFT, which in a few left the potential's cell as it was.", "In our tests the cohesive energies of 22 transition metals missed by 0.4 eV per atom on average, and a compound carries its elements' errors in proportion.", "A label such as Br1 counts that element's sites, in the structure's order.", "The formation energy is relative to bcc Rb, fcc Ag, hcp Y (ferromagnetic in r²SCAN+rVV10, unlike the real metal; the moments lower that metal by about 40 meV per Y atom) and solid Br₂.", "Our list of phases has no other structure of this formula, so none was compared.", "r²SCAN+rVV10 puts Cu's and Ag's filled d levels too high, so such a compound's gap is typically 1 to 2 eV too narrow, and can close."], "values": {"formation_energy_eV_per_atom": -1.657, "energy_above_hull_meV_per_atom": 48, "cohesive_energy_eV_per_atom": 3.63, "band_gap_eV": 3.39, "gap_is_direct": true, "least_direct_gap_eV": 3.39, "density_g_per_cm3": 4.13, "volume_Å3_per_atom": 34.28, "magnetic_order": "none", "dimensions_of_bonding": 3, "is_polar": false, "nearest_neighbours_Å": {"Ag–Br": 2.68, "Y–Br": 2.77, "Rb–Br": 3.34}, "neighbours": {"Rb": "9 Br at 3.34 to 4.04 Å and 1 Ag at 3.88 Å", "Ag": "4 Br (2 at 2.68 and 2 at 2.69 Å) [AgBr₄, with angles of 96, 103, 120 and 122°]", "Y": "6 Br (2 at 2.77 and 4 at 2.80 Å) [YBr₆ octahedron, angles 84 to 96°]", "Br1": "2 Y at 2.80 Å (133° apart) and 1 Rb at 3.45 Å", "Br2": "1 Ag at 2.68 Å, 1 Y at 2.77 Å and 2 Rb at 3.34 and 4.04 Å", "Br3": "1 Ag at 2.69 Å, 1 Y at 2.80 Å and 2 Rb at 3.50 and 3.90 Å"}, "lowest_mixture_of_other_formulas": [{"formula": "RbY2Br7", "space_group": "Pnma", "share_of_atoms": 0.417, "formation_energy_eV_per_atom": -2.134, "structure_is_by_analogy": true}, {"formula": "Rb2YBr5", "space_group": "Pnma", "share_of_atoms": 0.333, "formation_energy_eV_per_atom": -2.122, "structure_is_by_analogy": true}, {"formula": "AgBr", "space_group": "Fm-3m", "share_of_atoms": 0.25, "formation_energy_eV_per_atom": -0.436, "structure_is_from": "the Materials Project"}], "energy_above_that_mixture_meV_per_atom": 48}, "structure": {"cell": {"a": 8.934, "b": 12.568, "c": 10.269, "beta": 107.94}, "sites": [["Rb", "4e", 0, 0.3631, 0.25], ["Ag", "4e", 0, 0.6718, 0.25], ["Y", "4a", 0, 0, 0], ["Br", "4e", 0, 0.0885, 0.25], ["Br", "8f", 0.1207, 0.1961, 0.6037], ["Br", "8f", 0.1919, 0.4311, 0.9668]], "relaxed_in": "r²SCAN+rVV10", "before_relaxation": {"source": "a calculated one from the Alexandria database", "space_group": "C2/c", "cell": {"a": 9.348, "b": 13.072, "c": 10.729, "beta": 111.41}, "sites": [["Rb", "4e", 0, 0.3462, 0.25], ["Ag", "4e", 0, 0.6886, 0.25], ["Y", "4a", 0, 0, 0], ["Br", "4e", 0, 0.072, 0.25], ["Br", "8f", 0.1061, 0.1972, 0.5925], ["Br", "8f", 0.1934, 0.4404, 0.9392]]}}, "notes_on_the_results": {"notes": ["DFT reaches this structure both by itself and after a learned potential has taken the relaxation's first steps. No distortion of lower symmetry was looked for, except any that an order of spins or orbitals brings, so the crystal may be unstable against one.", "Through its 4 Br, Ag shares corners with 4 Y. Through its 6 Br, Y shares corners with 4 Ag and 2 Y (Y–Br–Y 133°). That count leaves out Rb.", "No moments survive from a start with parallel spins.", "The band gap is direct, at Γ."], "on_the_method": {"known_error": "On compounds with a large volume per atom in our tests, it missed measured formation enthalpies by 0.06 eV per atom and volumes by 1.7% on average. Its competing phases and elements may have used any of our builds. Put on one zero, their energies agreed within 0.13 meV per atom in nine of ten, but about one magnetic run in fifty ended in another state."}}, "run_times": {"relaxation_and_ground_state": ["The learned potential PET-MAD, first guess at the structure, which DFT may not use (16 atoms): 12 s on 4 vCPUs (Intel Xeon).", "r²SCAN+rVV10 single point, 3 runs (16 atoms): from 5 s to 11 s (both of those: 18 k-points, spin-polarised) on 16 vCPUs, summing to 24 s.", "r²SCAN+rVV10 relaxation, 3 runs (16 atoms): from 4 s (12 k-points, 2 steps) to 7 s (12 k-points, 7 steps) on 16 vCPUs (AMD EPYC), summing to 18 s.", "r²SCAN+rVV10 single point with band energies (16 atoms, 18 k-points, bands at 54 k-points): 16 s on 16 vCPUs (Intel Xeon).", "r²SCAN+rVV10 single point with band energies (16 atoms, 18 k-points, bands at 5 k-points): 14 s on 4 vCPUs (Intel Xeon).", "Together these used 17 vCPU-minutes."]}}